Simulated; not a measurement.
{"formula": "GdPtP", "space_group": "P-6m2", "property": "Mössbauer parameters", "of": {"nucleus": "155Gd"}, "method": {"name": "r²SCAN", "program": "dft", "known_error": "In our tests its isomer shifts missed 17 measured ones by 0.02 mm/s on average, of a range of 0.7."}, "notes": ["The parameters are for atoms at rest. Velocities are for the γ ray of 86.5 keV. The coupling is eQVzz, for the ground level's tabulated quadrupole moment Q of +1270 mb (Stone, IAEA, INDC(NDS)-0833, 2021).", "The isomer shift is against a source in SmPd₃, from the density at the nucleus by a straight line that is fitted to the measured shifts of 17 sites. Thirteen of those sites are in closely related silicides, and none is in an oxide. In our tests on three metals, Vzz was 0.4 to 1.6 times the measured one.", "Spin–orbit coupling is left out, which can move the gradients at and beside Gd and Pt. In our tests it moved some heavy elements' by next to nothing, and Bi's in Bi₂Se₃ by over half.", "The gradients are those of the magnetic state, whose order, uneven filling of the orbitals or slight distortion can give a site a gradient or an asymmetry that the structure's symmetry forbids.", "The remaining notes are on the crystal's structure and ground state.", "r²SCAN can choose the wrong magnetic order in a metal."], "values": {"sites": {"Gd": {"isomer_shift_mm_per_s": 0.58, "quadrupole_coupling_mm_per_s": -0.46, "Vzz_1e21_V_per_m2": -1.04, "asymmetry": 0, "Vzz_axis": "along c"}}}, "structure": {"cell": {"a": 4.125, "c": 3.955}, "sites": [["Gd", "1a", 0, 0, 0], ["Pt", "1d", "1/3", "2/3", 0.5], ["P", "1f", "2/3", "1/3", 0.5]], "relaxed_in": "r²SCAN", "starting_structure": "a calculated one from the Materials Project"}, "ground_state": {"method": "r²SCAN", "program": "dft", "energy_above_hull_meV_per_atom": 0, "magnetic_order": "ferromagnetic"}, "notes_on_the_results": {"notes": ["No hyperfine field is given, since in our tests at Eu and Gd its contact part was 3 to 8 times the whole measured field."]}, "run_times": {"this_property": ["r²SCAN single point with electric field gradients (3 atoms, 20,412 k-points, spin-polarised): 95 s on 16 vCPUs (AMD EPYC).", "r²SCAN single point with electric field gradients (3 atoms, 8,400 k-points, spin-polarised): 2.0 min on 4 vCPUs (AMD EPYC).", "Together these used 34 vCPU-minutes."]}}